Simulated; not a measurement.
{"formula": "Co2NiSi2", "space_group": "P4/mbm", "property": "Bader charges", "method": {"name": "r²SCAN, with Bader's analysis of the density", "program": "our DFT code", "known_error": "In our tests on over 100 crystals, our DFT code's and VASP's mean charges of an element differed by 0.01 e in the median, and by about 0.3 e at most, in perchlorates, where our DFT code's match a calculation with all the electrons."}, "notes": ["A Bader charge is not an oxidation state: in a salt it's usually smaller, and in an alloy it also counts how the atoms share the space.", "Our own script averages the atoms' charges, and gives any maximum of the density on a bond between two like atoms of a non-metal or metalloid to those atoms.", "Electrons between the atoms, as in an electride, count as an atom's unless the density has a maximum there.", "The remaining notes are on the crystal's structure and ground state.", "r²SCAN puts the magnetic metals Cr, Fe and Co too low in energy beside many of their compounds, so one that has been made can seem unstable, most of all where that element is among its competing phases."], "caution": "The crystal's structure or ground state is in some doubt; see the notes after the results.", "structure": {"cell": {"a": 6.46, "c": 2.583}, "sites": [["Co", "4g", 0.1445, 0.6445, 0], ["Ni", "2b", 0, 0, 0.5], ["Si", "4h", 0.3479, 0.8479, 0.5]], "relaxed_in": "r²SCAN", "starting_structure": "a calculated one from the Alexandria database"}, "values": {"mean_charges_e": {"Co": -0.55, "Ni": 0.01, "Si": 0.55}, "mean_basin_volumes_Å3": {"Co": 11.2, "Ni": 11.5, "Si": 10.0}}, "ground_state": {"method": "r²SCAN", "program": "our DFT code", "energy_above_hull_meV_per_atom": 108, "magnetic_order": "antiferromagnetic", "kind_of_order_is_decided_in_this_method": false}, "notes_on_the_results": {"notes": ["The remaining notes are on the crystal's structure and ground state.", "The magnetic order is undecided, since the lowest states are too close to rank with confidence. DFT often gives a metal weak moments that the real one lacks, so this one's may not be real."]}, "run_times": {"this_property": ["Our DFT code, r²SCAN single point with Bader charges (20 atoms, 396 k-points, spin-polarised): 58 s on 16 vCPUs (Intel Xeon)."]}}